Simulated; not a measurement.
{"property": "hyperfine couplings of a paramagnetic defect, as ESR and ENDOR would see them", "host": "polar orthorhombic HfO₂", "formula": "HfO2", "defect": "Al on a site of Hf next to a vacancy of O", "symbol": "Al_Hf–v_O", "charge": 0, "spin_S": "1/2", "lies_on": "site 2 of O's 2 kinds (4 Hf at a mean 2.18 Å in the crystal)", "method": "Every coupling is calculated by DFT, and not measured, in the plane-wave PAW program VASP 6.6.1 (a patched build), with the tensors as in Szász, Hornos, Marsman and Gali (Phys. Rev. B 88, 075202). Each is under its method's name: the screened hybrid HSE06; DD-PBE0, an unscreened hybrid with a share of 1/ε∞ = 0.212 of exact exchange (with ε∞ from r²SCAN in our DFT code); the meta-GGA r²SCAN; or the GGA PBEsol. With less exact exchange a trapped carrier tends to spread further. The cell has 144 sites, on r²SCAN's lattice from our DFT code, with the Γ point alone, a cutoff of 400 eV and the PAW files Al_GW, Hf_sv and O. The starting structure and the spin came from an earlier search over sites, shapes and spins, in r²SCAN and HSE06 in our DFT code. HSE06 relaxed it at that spin, aiming at forces under 0.05 eV/Å. Each method was then made self-consistent at that one structure and spin, from HSE06's orbitals. The contact term includes VASP's perturbative term for the core's polarisation at O, which VASP finds with a GGA's potential in every method. It leaves out the frozen core's polarisation at Al and Hf. No quadrupole coupling is given for Hf, as the field gradient there depends too much on the PAW file or on spin–orbit coupling. The calculation is scalar-relativistic, with no spin–orbit coupling, and so has no g shift and no orbital term. It has no vibrations either. Nuclear spins, moments and abundances are from EasySpin's table, after Stone (IAEA INDC(NDS)-0658 and 0650).", "lab_check": "Couplings of a host's own d metal, or of a guest like it, with spin in its d shell are hardly checked, and may be as poor as those of other transition metals. For transition-metal guests' own nuclei, the method missed its check against 28 measured couplings: HSE06's median error in a coupling's size was 39%, with 8 within 30%. DD-PBE0's was 39%, r²SCAN's 51% and PBEsol's 48%. Even the 16 d³ and d⁵ ions of V to Fe, which have little orbital moment, were all too small in size in HSE06, by 30 to 57%. The 5 d⁷ and d⁸ ions of Co, Ni and Cu, whose orbital term is left out, were all too large, by 15 to 216%. For nuclei other than transition-metal guests' own, the method passed its check against 73 measured couplings of 45 centres: HSE06's median error in a coupling's size was 7%, with 65 within 30%. DD-PBE0's was 7%, r²SCAN's 10% and PBEsol's 19%. HSE06's median error in 16 measured quadrupole couplings' sizes was 8%, and 58 of 71 centres had the point group of their source's model. Signs weren't checked, and many of the measured values were read from abstracts or from others' tables. Another 8 measured centres have no finished calculation.", "known_error": "In tests in HSE06 on a few centres, the largest coupling of the atom with the most spin changed by up to 7% in a cell twice as large (5 centres, in SiC, AlN, Si₃N₄ and HfO₂), by up to 3% with a higher cutoff and finer grids (9 centres), and by under 1% when relaxed further (10). In the first two of those tests, weaker couplings changed by up to 11% and 6%. All of those were at the Γ point. For five more centres in smaller cells of InGaZnO₄, In₂O₃ and ZnO, three of them at a mean-value point, the higher cutoff and finer grids changed none by over 4%. In narrower gaps the spin reaches further, and the errors are larger: for Se⁺ in Si, in PBEsol, 512 sites on a mesh changed the nearest Si's coupling by about 20%, and a weaker one by over a factor of two. Each PAW file was tested on a few small radicals or free ions, against all-electron X2C in PySCF in the same functional, with the coupling's operator by our own code. Each isotope below has VASP's error in a for the worst test with s-like spin, and for the worst with pure p or d spin, whose a comes from polarisation alone, where there was such a test. Those errors are percentages of the all-electron HSE06 value, and a positive one lies on the side away from zero. With p or d spin, much of r²SCAN's and PBEsol's difference from HSE06 in a is this error in the core's treatment, so b and the atoms' spins compare the functionals more fairly. The field gradients weren't tested in that way. Quadrupole couplings of B, Zn, Ga, Ge and In may be somewhat off. Searching 61 defects again, with three times the random moves, found a lower state at 7 of their 183 stable charges (4%).", "definitions": "Couplings are for H = S·A·I, with the state's whole spin S, and include the sign of the isotope's magnetic moment. The isotropic part a is the contact term. The axial part b is half of the dipolar principal value of largest size, so an axial tensor has a + 2b along its axis and a − b across it. At g = 2, 28.0 MHz splits a line by 1 mT. Vzz is the electric field gradient's principal value of largest size, and η is |Vxx − Vyy|/|Vzz|. In the methods other than HSE06, b and Vzz are from the principal values whose axes lie nearest to HSE06's. An atom's spin is the net spin, in electrons, of all the space that is nearer to it than to any other atom, so a vacancy's is shared among its neighbours. The parts by angular momentum are those within its PAW sphere, which misses much of a diffuse orbital and can take in some of a neighbour's. Places are in Å from the defect's middle. They and the axes are in the Cartesian frame of the primitive cell below. A small v is a vacancy.", "notes": ["Spin lies in the d shell of Hf. Except in high-spin d⁵ and octahedral d³, the missing orbital term can change its couplings by up to a factor of three, or even their sign.", "The quadrupole coupling of Al may be somewhat too small, through its PAW file.", "In the search for starts this host's cell held electrons even around isovalent Zr, so a weakly held electron may be partly the host's own."], "structure_in_HSE06": {"in_words": "One Al lies on a 7-fold site of Hf, with 6 O at 1.91 to 2.12 Å. A 4-fold site of O is empty, 2.49 Å from the Al.", "atoms_as_element_x_y_z_spin": ["Al 0.87 0.56 0.70 0.00", "O 1.24 1.42 2.36 0.00", "O -0.16 1.93 -0.15 0.01", "O 1.39 -0.68 -0.69 0.03", "O 2.44 1.44 -0.08 0.00", "O -0.61 -0.51 1.56 0.04", "O 1.97 -0.89 1.79 0.00", "Hf -1.95 -1.94 0.56 0.29", "Hf -2.30 0.43 -1.98 0.21", "Hf 0.38 -1.95 -1.93 0.14", "O -0.68 -0.54 -3.10 0.05", "O -0.21 -2.89 -0.16 0.05", "O -3.48 -0.95 -0.70 0.06", "O -2.78 1.36 -0.15 0.01"]}, "spin_on_all_atoms_by_element": {"HSE06": {"Al": 0.0, "Hf": 0.67, "O": 0.33}, "DD-PBE0": {"Al": 0.0, "Hf": 0.67, "O": 0.33}, "r²SCAN": {"Al": 0.0, "Hf": 0.67, "O": 0.33}, "PBEsol": {"Al": 0.0, "Hf": 0.66, "O": 0.33}}, "isotopes": {"²⁷Al": {"I": "5/2", "γ/2π_MHz/T": 11.103, "Q_barn": 0.1466, "natural_abundance_percent": 100.0, "tests_on_radicals": {"with s-like spin": {"all_electron_a_in_HSE06_MHz": 640, "VASP's_error_percent": {"HSE06": -1, "r²SCAN": -5, "PBEsol": 0}}, "with pure p spin": {"all_electron_a_in_HSE06_MHz": -118, "VASP's_error_percent": {"HSE06": 4, "r²SCAN": 11, "PBEsol": -4}}, "VASP's_error_in_b_in_HSE06_percent": 0}}, "¹⁷⁷Hf": {"I": "7/2", "γ/2π_MHz/T": 1.728, "Q_barn": 3.37, "natural_abundance_percent": 18.6, "tests_on_radicals": {"with pure d spin": "none", "with s-like spin": {"all_electron_a_in_HSE06_MHz": 511, "VASP's_error_percent": {"HSE06": 10, "r²SCAN": 10, "PBEsol": 12}}, "VASP's_error_in_b_in_HSE06_percent": -7}}, "¹⁷O": {"I": "5/2", "γ/2π_MHz/T": -5.774, "Q_barn": -0.0256, "natural_abundance_percent": 0.038, "tests_on_radicals": {"with s-like spin": {"all_electron_a_in_HSE06_MHz": -275, "VASP's_error_percent": {"HSE06": 3, "r²SCAN": 15, "PBEsol": 6}}, "with pure p spin": {"all_electron_a_in_HSE06_MHz": -58.8, "VASP's_error_percent": {"HSE06": 5, "r²SCAN": 69, "PBEsol": 19}}, "VASP's_error_in_b_in_HSE06_percent": 2}}}, "about_the_shells": "No symmetry was imposed on the runs. The approximate point group has those of the crystal's operations that keep the nearby atoms within 0.07 Å (0.2 Å in a flexible network, if its bonds match), and the main spins and their couplings within 15%, in HSE06 or on a mesh if one was run. Spins and tensors are averaged over it, since the supercell and its k-point often have less symmetry than the defect. Where they split like nuclei by more than that, the group found is too low. A shell is the nuclei of one element that lie about as far from the defect's middle and whose principal values match within about 5% of the largest, by symmetry or by chance. Its values are their mean, and its place, neighbours and axis are those of one of them. Only the defect's own atoms, those with the most spin and the most strongly coupled are given, and none that lies nearly as close to the defect's image in the next cell. The values are for one frozen structure, whose spin can be gathered on fewer atoms than ESR finds. A real centre that hops or tunnels between like distortions shows their average, and one on another of the host's sites may differ.", "approximate_point_group": "C1", "shells": [{"nucleus": "²⁷Al", "count": 1, "role": "the defect's own", "place_Å": "0.87 0.56 0.70", "from_the_nearest_atom_with_the_most_spin_Å": 3.77, "neighbours": "6 O at 1.91 to 2.12 Å", "spin_on_each_atom": {"HSE06": 0.003, "DD-PBE0": 0.003, "r²SCAN": 0.002, "PBEsol": 0.003}, "isotropic_a_MHz": {"HSE06": -0.76, "DD-PBE0": -0.73, "r²SCAN": 0.08, "PBEsol": -0.07}, "axial_b_MHz": {"HSE06": 0.39, "DD-PBE0": 0.39, "r²SCAN": 0.36, "PBEsol": 0.41}, "principal_values_in_HSE06_MHz": [-1.2, -1.1, 0.02], "axis_of_b_in_HSE06": "0.71 0.48 0.51", "quadrupole_coupling_eQVzz/h_MHz": {"HSE06": -3.49, "DD-PBE0": -3.48, "r²SCAN": -3.38, "PBEsol": -3.41}, "η_in_HSE06": 0.79}, {"nucleus": "¹⁷⁷Hf", "count": 1, "role": "the one with the most spin in HSE06", "place_Å": "-1.95 -1.94 0.56", "neighbours": "6 O at 2.03 to 2.21 Å", "spin_on_each_atom": {"HSE06": 0.286, "DD-PBE0": 0.284, "r²SCAN": 0.285, "PBEsol": 0.273}, "spin_in_its_sphere_in_HSE06": {"s": 0.005, "p": 0.007, "d": 0.145}, "isotropic_a_MHz": {"HSE06": 148, "DD-PBE0": 148, "r²SCAN": 147, "PBEsol": 147}, "axial_b_MHz": {"HSE06": 11.2, "DD-PBE0": 11.4, "r²SCAN": 10.4, "PBEsol": 11.4}, "principal_values_in_HSE06_MHz": [171, 141, 133], "axis_of_b_in_HSE06": "-0.25 -0.56 0.79"}, {"nucleus": "¹⁷⁷Hf", "count": 1, "place_Å": "-2.30 0.43 -1.98", "from_the_nearest_atom_with_the_most_spin_Å": 3.5, "neighbours": "6 O at 2.03 to 2.22 Å", "spin_on_each_atom": {"HSE06": 0.213, "DD-PBE0": 0.212, "r²SCAN": 0.21, "PBEsol": 0.205}, "spin_in_its_sphere_in_HSE06": {"s": 0.003, "p": 0.007, "d": 0.087}, "isotropic_a_MHz": {"HSE06": 109, "DD-PBE0": 110, "r²SCAN": 109, "PBEsol": 113}, "axial_b_MHz": {"HSE06": 11.6, "DD-PBE0": 11.7, "r²SCAN": 11.1, "PBEsol": 11.6}, "principal_values_in_HSE06_MHz": [132, 100, 94.6], "axis_of_b_in_HSE06": "0.65 -0.52 0.55"}, {"nucleus": "¹⁷⁷Hf", "count": 1, "place_Å": "0.38 -1.95 -1.93", "from_the_nearest_atom_with_the_most_spin_Å": 3.42, "neighbours": "6 O at 2.03 to 2.25 Å", "spin_on_each_atom": {"HSE06": 0.144, "DD-PBE0": 0.143, "r²SCAN": 0.141, "PBEsol": 0.143}, "spin_in_its_sphere_in_HSE06": {"s": 0.001, "p": 0.004, "d": 0.068}, "isotropic_a_MHz": {"HSE06": 23.5, "DD-PBE0": 23.9, "r²SCAN": 22.1, "PBEsol": 29.2}, "axial_b_MHz": {"HSE06": 7.07, "DD-PBE0": 7.17, "r²SCAN": 6.75, "PBEsol": 7.28}, "principal_values_in_HSE06_MHz": [37.7, 18.0, 14.9], "axis_of_b_in_HSE06": "0.68 -0.56 -0.46"}, {"nucleus": "¹⁷O", "count": 1, "place_Å": "-3.48 -0.95 -0.70", "from_the_nearest_atom_with_the_most_spin_Å": 2.21, "neighbours": "4 Hf at 2.12 to 2.22 Å", "spin_on_each_atom": {"HSE06": 0.06, "DD-PBE0": 0.059, "r²SCAN": 0.059, "PBEsol": 0.057}, "spin_in_its_sphere_in_HSE06": {"s": 0.002, "p": 0.013}, "isotropic_a_MHz": {"HSE06": -14.1, "DD-PBE0": -13.9, "r²SCAN": -17.6, "PBEsol": -11.3}, "core's_part_of_a_in_HSE06_MHz": 2.16, "axial_b_MHz": {"HSE06": -3.86, "DD-PBE0": -3.87, "r²SCAN": -4.2, "PBEsol": -3.42}, "principal_values_in_HSE06_MHz": [-21.8, -10.3, -10.2], "axis_of_b_in_HSE06": "0.97 -0.05 -0.24", "quadrupole_coupling_eQVzz/h_MHz": {"HSE06": -1.44, "DD-PBE0": -1.43, "r²SCAN": -1.45, "PBEsol": -1.35}, "η_in_HSE06": 0.33}, {"nucleus": "¹⁷⁷Hf", "count": 1, "place_Å": "0.70 -4.60 0.57", "from_the_nearest_atom_with_the_most_spin_Å": 3.75, "neighbours": "7 O at 2.06 to 2.25 Å", "spin_on_each_atom": {"HSE06": 0.005, "DD-PBE0": 0.005, "r²SCAN": 0.005, "PBEsol": 0.006}, "spin_in_its_sphere_in_HSE06": {"d": 0.005}, "isotropic_a_MHz": {"HSE06": 14.4, "DD-PBE0": 14.7, "r²SCAN": 15.0, "PBEsol": 16.0}, "axial_b_MHz": {"HSE06": 0.57, "DD-PBE0": 0.59, "r²SCAN": 0.57, "PBEsol": 0.61}, "principal_values_in_HSE06_MHz": [15.6, 14.0, 13.8], "axis_of_b_in_HSE06": "-0.42 0.89 -0.15"}, {"nucleus": "¹⁷O", "count": 1, "place_Å": "-0.68 -0.54 -3.10", "from_the_nearest_atom_with_the_most_spin_Å": 4.12, "neighbours": "4 Hf at 2.12 to 2.32 Å", "spin_on_each_atom": {"HSE06": 0.052, "DD-PBE0": 0.052, "r²SCAN": 0.051, "PBEsol": 0.049}, "spin_in_its_sphere_in_HSE06": {"s": 0.001, "p": 0.01}, "isotropic_a_MHz": {"HSE06": -8.28, "DD-PBE0": -8.18, "r²SCAN": -10.9, "PBEsol": -6.17}, "core's_part_of_a_in_HSE06_MHz": 1.67, "axial_b_MHz": {"HSE06": -3.05, "DD-PBE0": -3.06, "r²SCAN": -3.38, "PBEsol": -2.65}, "principal_values_in_HSE06_MHz": [-14.4, -5.31, -5.14], "axis_of_b_in_HSE06": "-0.29 -0.14 0.95", "quadrupole_coupling_eQVzz/h_MHz": {"HSE06": -1.17, "DD-PBE0": -1.16, "r²SCAN": -1.15, "PBEsol": -1.09}, "η_in_HSE06": 0.99}, {"nucleus": "¹⁷O", "count": 1, "place_Å": "-4.01 1.41 -2.68", "from_the_nearest_atom_with_the_most_spin_Å": 5.09, "neighbours": "3 Hf at 2.04 to 2.15 Å", "spin_on_each_atom": {"HSE06": 0.012, "DD-PBE0": 0.012, "r²SCAN": 0.013, "PBEsol": 0.014}, "spin_in_its_sphere_in_HSE06": {"s": 0.001, "p": 0.007}, "isotropic_a_MHz": {"HSE06": -9.85, "DD-PBE0": -9.86, "r²SCAN": -10.8, "PBEsol": -9.66}, "core's_part_of_a_in_HSE06_MHz": 1.15, "axial_b_MHz": {"HSE06": -1.73, "DD-PBE0": -1.77, "r²SCAN": -1.91, "PBEsol": -1.88}, "principal_values_in_HSE06_MHz": [-13.3, -8.14, -8.1], "axis_of_b_in_HSE06": "0.99 -0.15 -0.04", "quadrupole_coupling_eQVzz/h_MHz": {"HSE06": 2.1, "DD-PBE0": 2.06, "r²SCAN": 1.97, "PBEsol": 1.85}, "η_in_HSE06": 0.28}], "agreement_between_methods": {"about": "Each is against HSE06. The overlap is 1 − Σ|s − s′|/Σ(|s| + |s′|) over all atoms, and is 1 where their spins are the same. The counts and the mean are over the shells above that have a principal value of 5 MHz or more in HSE06, and the mean is of the changes' sizes, in the principal value whose axis lies nearest to that of HSE06's largest. DD-PBE0 has nearly HSE06's share of exact exchange in this host, so their agreement is little test.", "DD-PBE0": {"overlap_of_the_atoms'_spins": 1.0, "shells_with_the_same_sign_of_a": "7 of 7", "same_strongest_shell": true, "mean_change_in_the_largest_principal_value_percent": 1}, "r²SCAN": {"overlap_of_the_atoms'_spins": 0.99, "shells_with_the_same_sign_of_a": "7 of 7", "same_strongest_shell": true, "mean_change_in_the_largest_principal_value_percent": 9}, "PBEsol": {"overlap_of_the_atoms'_spins": 0.97, "shells_with_the_same_sign_of_a": "7 of 7", "same_strongest_shell": true, "mean_change_in_the_largest_principal_value_percent": 10}}, "host_crystal": {"space_group": "Pca2_1", "primitive_cell_Å": ["0.0000 5.0301 0.0000", "0.0000 0.0000 5.0588", "5.2461 0.0000 0.0000"], "supercell_matrix": [[-2, 1, -1], [1, -2, -1], [-1, -2, 1]], "nearest_image_Å": 12.4}, "run_times": ["a rough start in PBEsol or PBEsol+U, an HSE06 relaxation, and the couplings in HSE06 and then in the three other methods, in VASP (143 atoms): 6,476 s on 16 vCPUs (AMD EPYC)."]}